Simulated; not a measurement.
{"step": "CH2C(C)C(CH3)CO* → CHC(C)C(CH3)CO* + H*", "face": "Ru(10-15)", "about": "Part of a network of reactions for the thermal atomic layer deposition of Ru on itself. The slab was cut from the crystal at rev-vdW-DF2's lattice (a = 2.711, c = 4.276 Å), and is 7.2 Å thick, with its lowest 50% of atoms held. It has narrow (0001) terraces, between steps of both close-packed sorts. In rev-vdW-DF2's tests of this slab with Cl, CO and an adatom, a finer k-mesh than the energies' moved an energy of adsorption by up to 0.01 eV (0.6%), a wider cell (where the site was the same) by 0.01 eV (0.6%), and more held layers by 0.13 eV (7.0%), where the percentages are of those energies' mean size.", "method": "Plane-wave PAW DFT in our DFT code. rev-vdW-DF2 made the structures and vibrations, from starts that learned potentials proposed, and r²SCAN+rVV10, optB88-vdW and RPBE are single points on those structures. optB88-vdW is close kin to rev-vdW-DF2, so their agreement shows little, and RPBE has no dispersion, so it binds large fragments too weakly. A star marks what is adsorbed. Each fragment is alone in its cell on a clean face, where a film that grows is crowded and rough. Energies are electronic, with no zero-point energy unless they say so. The slab is Ru80, with its lowest 40 atoms held, in a cell of 1.35 nm² by 25 Å, with a dipole correction. Its k-mesh is 2×2 shifted for structures and 3×3 for energies, which are extrapolated from a Gaussian smearing of 0.2 eV. Each energy had a search for lower electronic states. rev-vdW-DF2's also tested for a magnet, and the other methods have spin only where it found one. Wavenumbers are with the slab held still, so by the reduced mass the stretch of a bond to one of its atoms is too low, by up to about half where that atom is much the lighter. Reactants and products are each at their lowest found, and apart, from runs that aren't among those timed here. Atoms count as bonded within 1.22 times the sum of their covalent radii plus 0.1 Å, and hollows of different stacking aren't told apart.", "search": "The learned potential PET-MAD began 18 scans and 40 guesses with the bonds half made, and refined the lowest, which it also tried at 24 other places. Another learned potential climbed from 32 copies of the lowest tops. A second search began from a low pose of CH2C(C)C(CH3)CO* that DFT had relaxed, and DFT also tried pulling that apart. DFT tried 2 of the lowest paths, and a lower one may exist. Moves between sites and conformers are taken to be faster than the step. One calculator jumped between all these structures, which is the likely cause of any warning on its trajectory's energy.", "known_errors": ["Against 15 barriers of small molecules on Ru, Rh, Ir and NiAl, derived from measurements (three are those of functionals that match molecular beams, one of them RPBE), the mean absolute error was 0.41 eV (46% of the mean size) in rev-vdW-DF2, 0.50 (55%) in r²SCAN+rVV10, 0.35 (39%) in optB88-vdW and 0.16 (18%) in RPBE. On average rev-vdW-DF2 put the 7 from the gas 0.56 eV (77%) too low, the 5 splittings on the surface 0.29 eV (31%) too low and the 3 recombinations 0.28 eV (22%) too high. In rev-vdW-DF2, 29 differences between them of over 0.2 eV (0.87 on average) were 58% off, and 86% had the right sign. So rev-vdW-DF2 missed our pass mark (0.2 eV and 25%, with differences under 50% off and 85% right in sign). RPBE met it. Trends between faces are barely tested. No measured case had a halogen, a precursor or a large ligand, or was on Mo or a silicide.", "A random 162 steps were searched again on PET-MAD alone, about three times as hard and from another seed. In rev-vdW-DF2 its top was over 0.1 eV lower (about 14% of a typical barrier) in 24, and that much higher in 11. Only 10 of the lower ones were converged saddles that lead to the products, and those were at most 0.5 eV lower.", "As a test of the program alone, VASP made r²SCAN+rVV10 single points on the same structures for 1099 steps of smaller fragments without spin. Its barriers differed from our DFT code's by a mean 0.004 eV (0.6% of their mean size), and by at most 0.03."], "outcome": "The top is a saddle that was converged on DFT's forces, with a negative curvature along its mode. DFT relaxations from its two sides gave the structures before and after it. Those could stop at 0.05 eV/Å, so either may be a shelf and no true minimum.", "top_above_the_reactants_eV": {"rev-vdW-DF2": 0.94, "r²SCAN+rVV10": 1.03, "optB88-vdW": 0.88, "RPBE": 0.67, "range": "0.36 eV, 41% of their mean size (0.15 eV without RPBE)"}, "reaction_energy_eV": {"rev-vdW-DF2": 0.23, "r²SCAN+rVV10": 0.26, "optB88-vdW": 0.16, "RPBE": -0.07, "range": "0.33 eV, 183% of their mean size (0.10 eV without RPBE)", "signs": "differ, but only by RPBE's"}, "rates": {"about": "By transition-state theory, at kT/h over the highest in free energy of the top and the two sides, with no tunnelling, diffusion or count of equivalent paths. Where two fragments meet, a constant is per site, and is to be multiplied by both coverages. The adsorbate's atoms vibrate harmonically on a rigid slab, with imaginary modes and those under 50 cm⁻¹ raised to that, which understates the entropy of what is loosely bound.", "°C": [200, 300, 400], "forward": {"rev-vdW-DF2_zero_point_change_to_the_top_eV": -0.15, "rev-vdW-DF2_prefactor_over_the_top_at_300_°C_per_s": "6.3e+13", "log10_rate_constant_per_s": {"rev-vdW-DF2": [5.3, 6.9, 8.0], "r²SCAN+rVV10": [4.4, 6.1, 7.3], "optB88-vdW": [5.9, 7.3, 8.4], "RPBE": [8.1, 9.2, 10.0], "range": [3.7, 3.1, 2.7], "range_without_RPBE": [1.5, 1.2, 1.1]}}, "backward": {"rev-vdW-DF2_zero_point_change_to_the_top_eV": -0.01, "rev-vdW-DF2_prefactor_over_the_top_at_300_°C_per_s": "5.7e+12", "log10_rate_constant_per_s": {"rev-vdW-DF2": [5.3, 6.6, 7.6], "r²SCAN+rVV10": [4.7, 6.1, 7.1], "optB88-vdW": [5.1, 6.5, 7.5], "RPBE": [4.9, 6.3, 7.3], "range": [0.6, 0.5, 0.5], "range_without_RPBE": [0.6, 0.5, 0.5]}}}, "in_rev-vdW-DF2": {"apart": {"CH2C(C)C(CH3)CO*": "C to 3 Ru; C to 1 Ru (×3); C to 2 Ru; O to 2 Ru", "CHC(C)C(CH3)CO*": "C to 3 Ru; C to 2 Ru; C to 1 Ru; O to 1 Ru", "H*": "H to 2 Ru"}, "along_the_path": {"before": {"eV_against_the_top_on_the_structures_mesh": -0.51, "parting_C3–H4_Å": 1.11, "bonded": "C to 3 Ru (×2); C to 1 Ru (×3); O to 1 Ru"}, "top": {"eV_against_the_top_on_the_structures_mesh": 0.0, "parting_C3–H4_Å": 1.65, "bonded": "C to 3 Ru; C to 2 Ru; H to 1 Ru; C to 1 Ru; O to 1 Ru"}, "after": {"eV_against_the_top_on_the_structures_mesh": -0.67, "parting_C3–H4_Å": 2.85, "bonded": "C to 3 Ru; C to 2 Ru; H to 2 Ru; C to 1 Ru; O to 1 Ru"}}, "at_the_top": {"bonds_to_the_slab_Å": {"C1–Ru(s)": [1.98, 1.98, 2.04], "C3–Ru(s)": [2.13, 2.23], "H4–Ru(s)": [1.67], "C11–Ru(s)": [2.07], "O12–Ru(s)": [2.09]}, "own_bonds_Å": {"C1–C2": 1.44, "C2–C3": 1.45, "C2–C6": 1.41, "C6–C7": 1.5, "C6–C11": 1.43, "C11–O12": 1.29}, "bader_charge_e": -1.25, "bader_charges_e": {"C1": -0.48, "C2": 0.0, "C3": -0.3, "C6": 0.0, "C7": 0.03, "C11": 0.52, "O12": -1.06}, "work_function_eV": {"clean": 4.87, "with_it": 4.67}, "d_band_centre_of_the_bonded_atoms_when_clean_eV": -1.43, "largest_move_of_a_slab_atom_Å": 0.15, "wavenumbers_cm-1": "852i 46 76 134 177 223 253 272 310 397 405 443 495 520 561 630 662 694 835 898 946 997 1052 1138 1202 1297 1304 1356 1419 1431 1445 1770 2923 2980 2993 3030", "structure_Å": "C1 0.00 0.00 -0.11; C2 0.49 -0.26 1.22; C3 1.88 0.07 1.42; H4 1.87 1.72 1.46; H5 2.28 -0.02 2.44; C6 -0.51 -0.83 2.04; C7 -0.31 -1.31 3.44; H8 0.12 -2.33 3.45; H9 0.38 -0.66 4.00; H10 -1.26 -1.36 3.98; C11 -1.75 -0.94 1.34; O12 -2.82 -1.47 1.83; Ru(s) 0.56 -1.40 -1.49; Ru(s) 0.25 1.41 -1.47; Ru(s) -1.89 -0.28 -0.62; Ru(s) 2.87 -1.06 -0.08; Ru(s) 2.57 1.59 -0.06; Ru(s) -3.84 -1.84 0.05"}}, "run_times": ["a search for a fragment's poses with the learned potential PET-MAD (92 atoms): 583 s on 16 vCPUs (AMD EPYC).", "a search for a step's saddles with the learned potential PET-MAD, 2 runs (92 atoms): 496 to 499 s each on 16 vCPUs (AMD EPYC).", "rev-vdW-DF2 search for a saddle and its ends in our DFT code, with the learned potential PET-MAD choosing the steps, 3 runs (92 atoms): 1,509 to 5,345 s each on 16 vCPUs (Intel Xeon).", "rev-vdW-DF2 relaxation of a slab in our DFT code (80 atoms): 45 s on 16 vCPUs (AMD EPYC).", "rev-vdW-DF2 single point on a slab in our DFT code, with a search for lower electronic states, 3 runs (80 to 92 atoms): 31 to 528 s each on 16 vCPUs (AMD EPYC).", "r²SCAN+rVV10 single point on a slab in our DFT code, with a search for lower electronic states, 2 runs (80 to 92 atoms): 170 to 401 s each on 16 vCPUs (AMD EPYC, Intel Xeon).", "optB88-vdW single point on a slab in our DFT code, with a search for lower electronic states, 2 runs (80 to 92 atoms): 45 to 90 s each on 16 vCPUs (AMD EPYC).", "RPBE single point on a slab in our DFT code, with a search for lower electronic states, 2 runs (80 to 92 atoms): 39 to 75 s each on 16 vCPUs (AMD EPYC, Intel Xeon).", "searches for saddles and their ends with a learned potential, and not DFT (92 atoms): 31 s on one shared H100.", "rev-vdW-DF2 force constants of an adsorbate by finite differences in our DFT code, 2 runs (92 atoms): 739 to 1,026 s each on 16 vCPUs (AMD EPYC, Intel Xeon)."]}